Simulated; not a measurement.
{"formula": "BaAu4Ga2Al", "space_group": "R-3m", "property": "Bader charges", "method": {"name": "r²SCAN, with Bader's analysis of the density", "program": "our DFT code", "known_error": "In our tests on over 100 crystals, our DFT code's and VASP's mean charges of an element differed by 0.01 e in the median, and by about 0.3 e at most, in perchlorates, where our DFT code's match a calculation with all the electrons."}, "notes": ["Sites are numbered by element in the order of the structure's list, and are given only where an element's atoms differ by 0.05 e or more.", "A Bader charge is not an oxidation state: in a salt it's usually smaller, and in an alloy it also counts how the atoms share the space.", "Our own script averages the atoms' charges, and gives any maximum of the density on a bond between two like atoms of a non-metal or metalloid to those atoms.", "Electrons between the atoms, as in an electride, count as an atom's unless the density has a maximum there.", "The values leave out spin–orbit coupling."], "values": {"mean_charges_e": {"Ba": 1.31, "Au": -1.04, "Ga": 0.44, "Al": 1.97}, "charges_of_unlike_sites_e": {"Au1": -0.94, "Au2": -1.15}, "mean_basin_volumes_Å3": {"Ba": 27.5, "Au": 25.3, "Ga": 17.2, "Al": 6.2}}, "structure": {"cell": {"a": 4.469, "c": 29.408}, "sites": [["Ba", "3a", 0, 0, 0], ["Au", "6c", 0, 0, 0.1427], ["Au", "6c", 0, 0, 0.4115], ["Ga", "6c", 0, 0, 0.247], ["Al", "3b", 0, 0, 0.5]], "relaxed_in": "r²SCAN", "starting_structure": "a calculated one from the Alexandria database"}, "ground_state": {"method": "r²SCAN", "program": "our DFT code", "energy_above_hull_meV_per_atom": 106, "magnetic_order": "none"}, "run_times": {"this_property": ["Our DFT code, r²SCAN single point with Bader charges (8 atoms, 578 k-points): 39 s on 4 vCPUs (Intel Xeon)."]}}